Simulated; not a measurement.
{"formula": "Ba2PdZn3Sn4", "space_group": "P-4m2", "property": "orbital make-up of the electronic states", "method": {"name": "r²SCAN, with Löwdin's projections of the states", "program": "our DFT code", "known_error": "In our tests on 61 crystals, our DFT code and VASP agreed within 0.05 eV on a centre and 1 point on a share nine times in ten, but another choice of orbitals often changes a share by 10 to 60% of itself, and typically moves a centre by 0.1 eV, or by 0.3 for an early metal's d and 0.7 for a metal's p."}, "notes": ["Our DFT code projects the states on free atoms' orbitals, made orthogonal by Löwdin's method, and our own script averages over energy, so counts and shares are approximate.", "A shell's centre is the mean energy of the middle 80% of its filled states, over all its element's atoms, and its marks are the means around their 10% and 90% points. Its count includes its share of the bonds, so a formally empty shell has one too.", "In our tests against measurement (in arXiv:1505.05245 and arXiv:2007.11150), r²SCAN put the d states of Zn and Cd 1.6 to 3.2 eV too high.", "Energies are from the Fermi level, and states are counted down to −12 eV, or −17 for Ba 5p, Zn 3d, Sn 5s and Sn 5p. A shell may have gaps between its marks, so its centre is a mean and needn't be a level. Weight in a distant band can pull a mark far out, and the centre too.", "Densities of states are of both spins, and are converged to about 5%, except beside narrow peaks and in dips. Those at the Fermi level are averaged over about 0.1 eV, so beside a steep edge they take in its tail.", "The rest of the states lies in shells that aren't named, such as most elements' outer s, or in no orbital, as between the atoms. Most metals' empty p shells aren't projected on, so their neighbours' counts and shares take in part of that weight.", "The empty d shell of Ba is projected on for the shares, and not for the counts.", "The d shell of Ba is wide enough to take in part of the neighbours' states, so its weight at the Fermi level can be too high.", "These states are calculated without spin–orbit coupling, which would split Ba 5p and Sn 5p."], "structure": {"cell": {"a": 4.755, "c": 11.207}, "sites": [["Ba", "2g", 0, 0.5, 0.2427], ["Pd", "1a", 0, 0, 0], ["Zn", "1b", 0.5, 0.5, 0], ["Zn", "2g", 0, 0.5, 0.6371], ["Sn", "1c", 0.5, 0.5, 0.5], ["Sn", "1d", 0, 0, 0.5], ["Sn", "2g", 0, 0.5, 0.8799]], "relaxed_in": "r²SCAN", "starting_structure": "a calculated one from the Alexandria database"}, "values": {"filled_shells": {"Ba 5p": {"electrons_per_atom": 6.0, "centre_eV": -13.67, "lower_mark_eV": -13.8, "upper_mark_eV": -13.2}, "Pd 4d": {"electrons_per_atom": 9.5, "centre_eV": -2.85, "lower_mark_eV": -3.8, "upper_mark_eV": -1.5}, "Zn 3d": {"electrons_per_atom": 10.0, "centre_eV": -7.54, "lower_mark_eV": -7.9, "upper_mark_eV": -7.2}, "Sn 5s": {"electrons_per_atom": 1.7, "centre_eV": -7.26, "lower_mark_eV": -9.3, "upper_mark_eV": -2.7}, "Sn 5p": {"electrons_per_atom": 3.5, "centre_eV": -2.48, "lower_mark_eV": -6.3, "upper_mark_eV": -0.5}}, "states_at_the_fermi_level_per_eV_per_atom": 0.41, "mean_states_per_eV_per_atom_in_ranges_from_the_fermi_level": {"−1.5 to 0 eV": 0.47, "−0.3 to 0 eV": 0.43, "0 to 0.3 eV": 0.33, "0 to 1.5 eV": 0.27}, "shares_at_the_fermi_level_percent": {"Sn 5p": 52, "Ba 5d": 22, "Pd 4d": 9, "Sn 5s": 6, "Zn 3d": 1, "the rest": 11}, "states_at_the_fermi_level_per_eV_per_atom_of_its_element": {"Ba 5d": 0.45, "Pd 4d": 0.36, "Zn 3d": 0.012, "Sn 5s": 0.056, "Sn 5p": 0.53}}, "ground_state": {"method": "r²SCAN", "program": "our DFT code", "energy_above_hull_meV_per_atom": 51, "magnetic_order": "none"}, "notes_on_the_results": {"notes": ["Within 1.5 eV of the Fermi level the density of states, per eV and atom and averaged over about 0.1 eV, is highest (0.62) at the lower end of that range. Within 1.5 eV of the Fermi level it is lowest (0.19) at +1.30 eV."]}, "run_times": {"this_property": ["Our DFT code, r²SCAN single point with density of states, 2 runs (10 atoms, 256 k-points, 1,176-point k-mesh for the density of states): 40 to 49 s each on 16 vCPUs (AMD EPYC).", "Of these, the runs added for the analysis of the shells (methods run: r²SCAN) used 11 vCPU-minutes.", "Of these, the runs added for the analysis of the Fermi level (methods run: r²SCAN) used 13 vCPU-minutes.", "A calculation may also rest on runs that weren't added for it."]}}